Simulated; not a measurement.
{"subject": "Diffusion of one W adatom on bare monoclinic HfO₂(-111)", "series": ["Adatoms on bare monoclinic HfO₂(-111), in which the adatom changes", "W adatoms on bare faces of compounds and semiconductors, in which the substrate changes"], "substrate": "The cell has Hf₃₆O₇₂ and one adatom, in 11.87 × 12.09 Å at 114°, and is 24.3 Å high. The slab was cut from the bulk crystal, with 3 trilayers, of which the lowest is held. Its back is bare. Its lattice constants are r²SCAN+rVV10's. The clean slab was relaxed in each semilocal method, also from one random shake, which found nothing lower by over 0.02 eV.", "method": {"r²SCAN+rVV10": "Plane-wave PAW in the DFT code, with a cutoff of 570 eV (the middle of a smooth one), 2 × 2 k-points centred on Γ, Gaussian smearing of 0.01 eV extrapolated to zero, and a dipole correction. Spin is collinear, with a free moment. Each site and saddle is converged to 0.03 eV/Å on DFT's own forces, and each saddle's DFT curvature along its path is negative or nearly zero, unless a doubt says otherwise. Forces had an SCF tolerance of 1e-6 eV an atom, which is looser than the default. Each energy had the default, and the program's search for lower electronic states.", "rev-vdW-DF2": "Converged in the same way in the same cell, with a cutoff of 510 eV. Its points began at r²SCAN+rVV10's, and it had no search of its own for other sites or paths.", "PBEsol": "Converged in the same way in the same cell, with a cutoff of 510 eV. Its points began at r²SCAN+rVV10's, and it had no search of its own for other sites or paths.", "HSE06+D3(BJ)": "Single points on r²SCAN+rVV10's structures, at 510 eV, with the search for lower electronic states. D3 has its published weights, under which its coefficients can jump along a path, so the barriers are HSE06's without it. Only each route's highest saddle was repeated.", "search": "The learned potential PET-MAD-S v1.6.0, corrected to this case's 278 r²SCAN+rVV10 points, proposed the structures. From 31 unlike places it found 16 sites and traced 42 paths between sites. Exchange with the surface's atoms isn't covered. Every energy here is DFT's, but which sites a saddle joins, and the stability of each point in other directions, rest on that corrected potential. Routes that stop at a minimum beneath the surface weren't sought.", "left_out": "The energies have no zero-point or thermal part, and no spin–orbit coupling. The cell is neutral, and the surface has no defects but those named."}, "known_errors": ["Against 87 measured barriers on flat faces, mostly of metals, r²SCAN+rVV10's median error is 26% (0.08 eV), more often too high than too low, which misses our mark of 20%. Between cases that share an adatom or a substrate and differ by over 0.1 eV, it has the right order in 169 of 186 pairs, with a mean error of 47% of the mean difference. The measurements have errors too, and those of different laboratories sometimes differ severalfold. Only 9 of them aren't on metals (Ge(001), Si(001), TiO2(110), graphene), and there the median error is 31% (0.09 eV), or 26% in PBEsol.", "Against 26 measured adsorption energies of metal atoms, nearly all on metals, r²SCAN+rVV10's median error is 26% (0.53 eV; always guessing the measured median gives 15%), and it binds too strongly in 21. That misses our mark of 10%.", "A harder search from other starts, begun on another potential, was made for 19 random cases of this sort (4 slower ones, on the less symmetric faces above all, had not ended, and may do worse). It changed 1 of 18 barriers by over 0.03 eV (+0.12 eV), and 3 more had a value in only one of the searches. Rearranged structures are only met by chance, and it met one over 0.1 eV below the usual search's lowest in 4 of those cases. In one its lowest site was 0.1 eV (3%) lower.", "Thicker or wider slabs of this sort weren't tried with an adatom."], "meanings": "An adsorption energy is from the clean slab and the free atom, and is negative where the atom binds. A barrier for hopping is the highest saddle on the lowest route that was found from the adatom's lowest site to a copy of it, less that site's energy. A structure counts as rearranged, and not as a site, if an atom of the slab has left its place, or if the adatom lies over 2 Å below where it would touch the slab from above (by covalent radii).", "doubts": ["Some of these results are doubtful; see the notes after them."], "energies_eV": {"barrier for hopping, in any other direction": {"r²SCAN+rVV10": 1.093, "PBEsol": 1.348, "HSE06": 0.932}, "adsorption energy": {"r²SCAN+rVV10": -2.272, "rev-vdW-DF2": -2.634, "PBEsol": -2.815, "HSE06+D3(BJ)": -2.205}, "adsorption energy in the rearranged structure": {"r²SCAN+rVV10": -4.117}}, "not_found": ["r²SCAN+rVV10 has no barrier for hopping in the easiest direction, as its search was stopped before it had converged both the site and the saddle.", "rev-vdW-DF2 lacks a value where it didn't converge on such a point near the leading method's."], "agreement_between_methods": ["The adsorption energy spans 0.610 eV among these 4 methods, or 25% of their mean size.", "They agree on the sign of each energy that more than one of them gives."], "routes_in_r²SCAN+rVV10": {"barrier for hopping, in any other direction": "On the corrected potential the route has 8 moves, of 2.1, 2.2, 3.0, 2.3, 0.7, 0.9, 0.5 and 1.4 Å, and advances by (5.6, -3.7) Å."}, "sites_and_saddles_in_r²SCAN+rVV10": {"lowest site": {"nearest_neighbours_A": "1 O at 1.96, 1 O at 2.10, 1 Hf at 2.79, 1 Hf at 2.89, 1 Hf at 3.04", "height_over_the_clean_slab's_outermost_atom_A": 0.57, "most_displaced_atom_of_the_slab": "O, by 0.41 Å", "adatom's_Bader_charge_e": 0.36, "adatom's_Hirshfeld_moment_muB": 1.62, "cell's_moment_muB": 2.0, "highest_filled_and_lowest_empty_level_at_the_sampled_k_points_from_the_vacuum_eV": {"r²SCAN+rVV10": [-4.25, -3.09], "HSE06+D3(BJ)": [-4.54, -2.64]}, "atoms_around_the_adatom_A": "W 0.00 0.00 0.00; O 0.12 1.89 -0.50; O -0.09 -0.22 -2.09; Hf -2.05 -0.89 -1.66; Hf 1.39 1.33 -2.16; Hf 1.20 -2.03 -1.92; O -0.74 -2.59 -1.48; O -2.62 1.30 -1.09; O 3.14 1.32 -1.05; O 2.42 -0.49 -2.73; Hf -1.42 3.06 -1.52; O -0.37 2.39 -3.06; O -3.21 -2.47 -1.00; O 3.14 -2.52 -1.18"}, "saddle of the hop in another direction": {"energy_over_the_lowest_site_eV": 1.093, "nearest_neighbours_A": "1 O at 2.09, 1 O at 2.15, 1 Hf at 2.73, 1 Hf at 3.00", "height_over_the_clean_slab's_outermost_atom_A": 1.13, "most_displaced_atom_of_the_slab": "Hf, by 0.25 Å", "adatom's_Bader_charge_e": 0.29, "adatom's_Hirshfeld_moment_muB": 3.42, "cell's_moment_muB": 4.0, "highest_filled_and_lowest_empty_level_at_the_sampled_k_points_from_the_vacuum_eV": {"r²SCAN+rVV10": [-4.06, -3.33], "HSE06+D3(BJ)": [-4.35, -2.89]}, "adatom's_rough_share_of_the_motion_along_the_path": 0.64, "atoms_around_the_adatom_A": "W 0.00 0.00 0.00; O -1.41 -0.28 -1.51; O 1.05 -0.40 -1.83; Hf -0.21 1.57 -2.22; Hf -0.29 -2.19 -2.03; O 1.26 -3.03 -1.15; O 1.78 1.95 -2.47; Hf 2.92 0.13 -2.57; O -0.82 3.51 -1.69; Hf -3.27 -0.08 -2.56; O -2.25 1.82 -3.02"}, "rearranged structure": {"energy_over_the_lowest_site_eV": -1.845, "nearest_neighbours_A": "1 O at 1.83, 1 O at 1.94, 1 Hf at 2.63, 1 Hf at 2.89", "height_over_the_clean_slab's_outermost_atom_A": 0.58, "most_displaced_atom_of_the_slab": "O, by 1.69 Å, with its neighbours 1 W at 1.83, 1 Hf at 2.05 Å", "adatom's_Bader_charge_e": 0.48, "adatom's_Hirshfeld_moment_muB": 0.0, "highest_filled_and_lowest_empty_level_at_the_sampled_k_points_from_the_vacuum_eV": {"r²SCAN+rVV10": [-4.59, -2.7]}, "atoms_around_the_adatom_A": "W 0.00 0.00 0.00; O -1.82 0.08 0.07; O 1.77 0.60 -0.52; Hf 0.48 1.96 -1.68; Hf -0.02 -2.33 -1.71; Hf -2.57 0.28 -1.83; O 1.98 -1.68 -1.89; O -1.33 1.79 -2.70; O -2.03 -1.69 -2.42; O 1.58 1.03 -3.11; Hf 3.15 -0.03 -2.11; O -0.61 3.72 -1.11; O -1.27 -3.84 -1.02; O 1.89 3.47 -1.36"}}, "clean_surface": {"band_edges_on_a_Γ_centred_2x2_mesh_from_the_vacuum_eV": {"r²SCAN+rVV10": [-6.84, -2.36], "HSE06+D3(BJ)": [-7.53, -1.91]}, "the_same_at_the_k_points_of_the_adatom's_runs,_which_can_miss_the_edges": {"r²SCAN+rVV10": [-6.84, -2.36], "HSE06+D3(BJ)": [-7.53, -1.91]}}, "free_atom": {"moment_muB": {"r²SCAN+rVV10": 6.0, "rev-vdW-DF2": 6.0, "PBEsol": 6.0, "HSE06+D3(BJ)": 6.0}, "note": "Each is that method's lowest state, while the real atom has 4 unpaired electrons (by ASE's table)."}, "notes_on_the_results": {"doubts": ["The search in r²SCAN+rVV10 ended with a site or path that DFT hadn't converged and that might change a barrier.", "In r²SCAN+rVV10 the routes are those of an earlier round of the search. The last round's corrected potential lost one of them, or put its site or top at a point that DFT hadn't converged, within 0.1 eV.", "The search met a structure in which the atom has gone beneath the surface, or displaced or reacted with its atoms, and which is 1.84 eV lower in r²SCAN+rVV10. So any barriers are those of a metastable adatom, and the barrier to that structure, which wasn't calculated, may be lower.", "In r²SCAN+rVV10 a path between sites that is lower than the hop leads down into a rearranged structure, on the corrected potential. It wasn't counted as a hop, so the atom may well sink or react before it hops, and no rates are given.", "In r²SCAN+rVV10, PBEsol and HSE06+D3(BJ) the spin differs between a site and its saddle. The barrier assumes that it changes freely, and a crossing of the two states elsewhere on the path could lie higher."]}, "run_times": ["r²SCAN+rVV10 relaxation of a clean slab (108 atoms): 314 s on 16 vCPUs (AMD EPYC).", "search for sites and paths on the learned potential PET-MAD-S v1.6.0 (109 atoms): 2,447 s on 8 vCPUs (Intel Xeon).", "r²SCAN+rVV10 single points that steer the search in the DFT code, 23 runs (109 atoms): 187 to 942 s each on 16 vCPUs (AMD EPYC).", "search for sites and paths on the learned potential PET-MAD-S v1.6.0, corrected to the DFT points so far (109 atoms): 13,146 s on 8 vCPUs (AMD EPYC).", "search for sites and paths on the learned potential PET-MAD-S v1.6.0, corrected to the DFT points so far, 10 runs (109 atoms): 5,063 to 11,836 s each on 16 vCPUs (AMD EPYC, Intel Xeon).", "r²SCAN+rVV10 single points that steer the search in the DFT code, 17 runs (109 atoms): 15 to 59 s each on one H100.", "r²SCAN+rVV10 points that settle a minimum, and its search for lower states, in the DFT code, 3 runs (109 atoms): 99 to 136 s each on one H100.", "r²SCAN+rVV10 points that settle a saddle, and its search for lower states, in the DFT code, 26 runs (109 atoms): 67 to 515 s each on one H100.", "r²SCAN+rVV10 single point of a clean slab, with the search for lower states, in the DFT code (108 atoms): 227 s on 16 vCPUs (AMD EPYC).", "r²SCAN+rVV10 states of a free atom in the DFT code (1 atoms): 43 s on 8 vCPUs (AMD EPYC).", "r²SCAN+rVV10 single point of a clean slab, for its band edges, in the DFT code (108 atoms): 9 s on one H200.", "r²SCAN+rVV10 single points for the adatom's vibrations in the DFT code, 2 runs (109 atoms): 42 to 86 s each on one H100.", "rev-vdW-DF2 relaxation of a clean slab, 2 runs (108 atoms): 100 to 185 s each on 16 vCPUs (AMD EPYC, Intel Xeon 6975P-C).", "rev-vdW-DF2 single point of a clean slab, with the search for lower states, in the DFT code (108 atoms): 292 s on 16 vCPUs (Intel Xeon).", "rev-vdW-DF2 states of a free atom in the DFT code (1 atoms): 27 s on 8 vCPUs (AMD EPYC).", "rev-vdW-DF2 points that settle a minimum, and its search for lower states, in the DFT code (109 atoms): 55 s on one H100.", "rev-vdW-DF2 points that settle a saddle, and its search for lower states, in the DFT code, 2 runs (109 atoms): 63 to 132 s each on one H100.", "PBEsol relaxation of a clean slab, 2 runs (108 atoms): 100 to 491 s each on 16 vCPUs (Intel Xeon, Intel Xeon 6975P-C).", "PBEsol single point of a clean slab, with the search for lower states, in the DFT code (108 atoms): 836 s on 16 vCPUs (Intel Xeon).", "PBEsol states of a free atom in the DFT code (1 atoms): 14 s on 8 vCPUs (AMD EPYC).", "PBEsol points that settle a minimum, and its search for lower states, in the DFT code (109 atoms): 62 s on one H100.", "PBEsol points that settle a saddle, and its search for lower states, in the DFT code, 2 runs (109 atoms): 117 to 132 s each on one H100.", "HSE06+D3(BJ) single point of a clean slab, with the search for lower states, in the DFT code (108 atoms): 1,748 s on 32 vCPUs (AMD EPYC).", "HSE06+D3(BJ) states of a free atom in the DFT code (1 atoms): 36 s on 8 vCPUs (AMD EPYC).", "HSE06+D3(BJ) single point of a clean slab, for its band edges, in the DFT code (108 atoms): 179 s on 32 vCPUs (AMD EPYC).", "HSE06+D3(BJ) single points, with the search for lower states, in the DFT code (109 atoms): 311 s on one H100."]}